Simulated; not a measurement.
{"formula": "CaLaCuGa", "space_group": "F-43m", "property": "optical response and colour of a metal", "method": {"name": "r²SCAN", "program": "dft", "known_error": "In our tests on 21 metals, its reflectance near 633 nm missed the measured one by 4 percentage points in the median, but by 19 to 28 in copper, TiN and AuAl₂, and in an earlier test by 38 in VN."}, "notes": ["The spectrum is that of independent particles, without local fields or spin–orbit coupling. The free electrons' damping isn't calculated, but taken as 0.1 eV. The transitions between bands are smeared by 0.1 eV, and their lifetimes, which would smooth peaks and dips, are left out.", "A reflectance is a flat surface's at normal incidence, and the colour is that of its mirror reflection in daylight. They and ε are means over polarisations. The film is free-standing and has that mean ε, and the sunlight is AM1.5G. The sphere is far smaller than the wavelength, and a value for a range is a mean over photon energy.", "r²SCAN puts the filled d bands of Cu too high, so any transitions from them begin too low, in a true metal by some tenths of an eV. r²SCAN misplaces the f levels of La, so the transitions from or to them are unreliable.", "The lowest plasmon is taken as the first energy at which ε₁ rises through zero with an ε₂ under 2, or under 5 if that zero is sharp. The strongest peak of energy loss can lie far higher. Over 8 eV ε₁ often grazes zero, so the plasmon can be many eV wide, and another zero could have counted. Its energy hasn't been tested against measurement."], "structure": {"cell": {"a": 7.323}, "sites": [["Ca", "4a", 0, 0, 0], ["La", "4b", 0.5, 0.5, 0.5], ["Cu", "4c", 0.25, 0.25, 0.25], ["Ga", "4d", 0.75, 0.75, 0.75]], "relaxed_in": "r²SCAN", "starting_structure": "a calculated one from the Alexandria database"}, "values": {"unscreened_plasma_energy_of_free_electrons_eV": 4.33, "lowest_plasmon_eV": 11.18, "interband_onset_eV": null, "reflectance_percent": {"450 nm": 62, "550 nm": 60, "633 nm": 53, "650 nm": 52}, "permittivity_at_633_nm": {"ε1": 2.5, "ε2": 21}, "interband_ε2": {"0.5 eV": 23, "0.75 eV": 30, "1 eV": 28, "1.25 eV": 19, "1.5 eV": 14, "2 eV": 21, "3 eV": 6.2, "5 eV": 5.1}, "colour_CIELAB": {"L*": 81, "a*": -4, "b*": -3, "C*": 5}, "sunlight_absorbed_by_an_opaque_piece_percent": 43, "daylight_through_a_10_nm_film_percent": 21, "absorption_of_a_small_sphere_in_water_um2_per_um3": {"400 to 700 nm": 22, "700 to 1350 nm": 7.2}, "mean_interband_ε2_from_800_to_2500_nm": 23}, "ground_state": {"method": "r²SCAN", "program": "dft", "energy_above_hull_meV_per_atom": 70, "magnetic_order": "none"}, "notes_on_the_results": {"notes": ["The mean ε₁ first rises through zero at 1.48 eV, but with an ε₂ of 15 that is too damped to count as a plasmon. The lowest zero that is sharp, or has little loss, is the plasmon at 11.18 eV.", "Up to 8 eV, the mean ε₂ of the transitions between bands has local peaks of 30 at 0.8 eV, 22 at 2.1 eV and 10 at 4.6 eV. It is already over 1 at 0.3 eV, the lowest energy that is looked at, so no onset is given. A clear window, in which it stays under 1 just above the plasmon, is looked for only where the plasmon lies under 5 eV.", "Between 0.5 and 5 eV, a small sphere of it in water absorbs with its most prominent peak at 3.32 eV, where its cross-section for each volume is 61 μm² per μm³ and ε is −1.8 + 5.2i. By 5 eV that cross-section has risen further, to 102. The sphere's plasmon needs ε₁ near −3.5 and a small ε₂."]}, "run_times": {"this_property": ["r²SCAN single point with independent-particle optics (4 atoms, 9×9×9 k-mesh, 72 bands, k·p interpolation between the k-points): 25 s on 4 vCPUs (AMD EPYC)."]}}